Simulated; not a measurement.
{"material": "amorphous SiO₂/largely crystalline HfO₂ with an oxide layer of Y, at 3.6×10¹⁴ cations/cm²", "family": "thinner and thicker dipole layers between amorphous silica and largely crystalline hafnia", "design": {"dopant": "Y", "codopant": null, "share": 50, "cations": 4}, "added_cations_1e14_per_cm2": {"Y": 3.63}, "method": "Learned potentials made this structure. NEP89 quenched the two films, and PET-MAD relaxed them, and then, with every mass set to 25 u, melted the middle of the stack at 5000 K, held it at 3200 K for 4.5 ps, cooled it to 1400 K in 9 ps and then to 100 K, and relaxed it. r²SCAN at 500 eV (PAW, Γ point, dipole correction) then relaxed it for up to 12 steps, towards 0.12 eV/Å. Atoms tagged 0 stayed where the potentials put them, and those tagged 2 moved as one body. The undoped stacks' and crystalline oxides' values were calculated beforehand in the DFT code, with the same PAW files. A threshold shift is the vacuum step of a blank, which is the same stack with a layer of HfO₂, less this stack's. The blank's layer has as many cations as this one. What HSE06 adds to the blank is taken from a blank with eight. No cell was tested for whether bonds still join the silica to the hafnia.", "check_against_measurements": "At this dose the method failed its check. With La, Al and Y, mean shifts from the blank were 0.165 V off, where predicting no shift gives 0.166, though the three came out in the measured order. From the stack with no layer, which wasn't the check's zero, they were 0.05 V off. The measured values were interpolated or scaled from other doses, and the other elements and quantities are unchecked at this one. Measured with Y alone, in other stacks: −0.14 V for 0.1 nm of its oxide, and −0.22 V for 0.7 nm (Zheng et al., IEEE Transactions on Electron Devices, 2022).", "limits": "There is no silicon channel, gate metal or fixed charge, and the layer was put at the interface by hand. The potentials have no explicit long-range electrostatics. PET-MAD's energies favour large dipoles more than r²SCAN's do, so it probably exaggerates differences between layers. The slab's free faces can set its gap. The melt's height is fixed by an assumed volume for each oxide, which the added thickness mostly repeats.", "note": "This is one small glass. Its step scatters from glass to glass by 0.6 to 1.2 V, depending on the layer, so only the mean of many is a prediction. A state's shares are as the DFT code divides it among the atoms, and another division would give other shares.", "zero_of_the_shifts": "The blank only adds HfO₂ to HfO₂, which should shift nothing, yet its vacuum step lies 0.21 ± 0.05 V from that of the stack with no layer, for an unknown cause. So the zero of these shifts is unsure by about that much, and those from the blank were mostly more negative than the measured ones. This layer's mean shift is negative from the blank and positive from the stack with no layer, so the calculation doesn't show which way it moves a threshold.", "threshold_shift_of_all_cells_V": {"mean": -0.165, "standard_error": 0.071, "cells": 128, "mean_from_the_stack_with_no_layer": 0.048}, "r2SCAN": {"vacuum_step_hafnia_less_silica_eV": -2.141, "slab_gap_eV": 3.767, "highest_filled_state_shares": {"O": 0.95, "Si": 0.02, "Hf": 0.01, "Y": 0.02}, "lowest_empty_state_shares": {"O": 0.38, "Si": 0.0, "Hf": 0.61, "Y": 0.01}, "threshold_shift_V": 0.48, "largest_force_left_eV_per_angstrom": 0.455, "dopants": {"Y": {"effective_coordination_number": 5.28, "oxygen_bond_angstrom": 2.284, "share_of_its_oxygens_on_Si": 0.56, "share_of_its_oxygens_on_Hf": 0.56}}, "Si_O_Si_bridges": 43, "oxygens_on_one_Si": 11, "O_O_bonds": 0}, "structure_from_the_learned_potentials": {"cell_angstrom": [10.5, 10.5, 28.0], "elements": "O Si O O O O Si O O O Si O O O Si O O Si O Si O Si O O O Si O Si Si O Si Si O O O O Si O O O O O Si O O O O O Si Si Si Si O O O O O O O O Si O O Si Si Si O O Si O Si O O Hf O Hf Hf Hf Hf O Hf O Hf Hf O O Hf O Hf O Hf O Hf O O Hf O O O Hf O Hf O O O O O O O O O O Hf O O O O O O O O O O O Hf Hf Hf O Hf O O Hf O O O O Hf O Hf O Hf O O O O O Y O Y Y O Y O O", "tags": "0101000010011010010001010111010000100011110111101101010110111110100100111122112212211212121122221111122122211221212221111222122111121211122221211111111111", "positions_angstrom": [[2.121, 7.28, 5.336], [6.451, 8.538, 10.114], [10.264, 1.556, 8.071], [7.609, 10.348, 12.454], [2.691, 8.242, 7.825], [8.355, 8.876, 6.89], [4.831, 10.38, 6.22], [0.05, 10.174, 6.11], [8.676, 3.732, 11.842], [6.27, 8.581, 8.458], [0.687, 0.964, 6.847], [3.707, 8.944, 14.922], [1.33, 2.561, 10.067], [10.127, 7.461, 5.707], [1.192, 6.18, 11.106], [0.096, 8.623, 8.123], [5.405, 4.219, 6.486], [5.956, 5.615, 10.172], [1.073, 3.748, 7.676], [0.381, 2.865, 8.83], [3.674, 9.359, 5.641], [8.599, 4.173, 13.415], [3.021, 3.514, 5.813], [5.785, 7.142, 10.64], [0.8, 4.905, 5.352], [8.983, 4.592, 10.505], [10.351, 7.03, 15.321], [8.971, 7.062, 14.451], [0.868, 6.426, 5.92], [3.999, 9.965, 12.539], [1.425, 3.586, 6.1], [3.498, 0.993, 8.442], [4.831, 1.484, 5.746], [4.603, 10.494, 7.812], [8.013, 8.447, 10.664], [6.742, 6.724, 6.729], [9.913, 8.779, 6.66], [4.023, 2.496, 8.044], [3.232, 0.83, 10.019], [3.231, 2.778, 11.851], [10.107, 9.658, 11.704], [9.512, 3.154, 14.21], [6.857, 8.356, 6.972], [2.398, 5.071, 10.905], [4.37, 9.908, 19.118], [9.541, 3.629, 9.347], [10.181, 5.643, 10.808], [1.055, 6.288, 7.538], [3.577, 4.383, 11.772], [3.06, 10.013, 13.823], [1.317, 7.613, 8.428], [0.453, 10.372, 12.894], [0.813, 2.128, 5.697], [2.55, 10.335, 17.042], [2.126, 0.716, 7.59], [8.886, 5.728, 13.557], [5.762, 0.771, 13.738], [6.137, 9.443, 5.976], [7.538, 5.229, 10.099], [1.468, 7.324, 9.991], [5.72, 10.028, 12.617], [1.424, 0.971, 12.13], [10.018, 0.5, 14.009], [5.452, 5.758, 7.099], [8.603, 9.131, 12.02], [3.242, 7.932, 6.308], [4.287, 6.706, 6.492], [5.772, 9.742, 10.935], [4.372, 2.923, 6.501], [5.309, 5.519, 8.706], [2.316, 1.717, 11.019], [1.342, 6.66, 12.612], [4.234, 4.496, 19.003], [9.512, 3.248, 18.497], [2.578, 3.433, 20.643], [4.328, 4.847, 21.129], [5.368, 4.498, 14.794], [5.57, 8.116, 15.337], [4.327, 10.094, 21.142], [6.082, 5.959, 20.849], [7.72, 5.778, 17.25], [9.576, 3.429, 20.647], [0.827, 4.844, 21.129], [2.766, 8.881, 18.336], [0.938, 4.648, 18.735], [2.577, 0.707, 20.846], [9.815, 8.633, 18.548], [4.326, 8.72, 22.614], [0.819, 0.813, 17.379], [7.824, 3.472, 22.602], [5.917, 8.719, 18.519], [4.203, 3.079, 15.33], [9.578, 2.178, 22.231], [2.577, 8.681, 20.659], [4.324, 3.475, 22.6], [0.829, 10.093, 21.142], [0.873, 9.923, 19.026], [6.554, 6.926, 18.248], [0.851, 2.077, 18.946], [0.489, 5.891, 17.026], [4.295, 8.0, 17.412], [7.83, 4.845, 21.132], [0.827, 6.279, 22.66], [7.857, 9.656, 18.931], [4.328, 1.036, 22.659], [6.075, 3.435, 20.645], [6.075, 8.682, 20.659], [1.847, 5.22, 15.714], [9.687, 9.895, 17.02], [0.828, 1.035, 22.661], [0.83, 3.473, 22.6], [1.582, 9.338, 13.56], [2.578, 7.426, 22.238], [6.229, 4.413, 16.709], [7.833, 6.279, 22.662], [9.577, 0.702, 20.851], [6.08, 0.707, 20.848], [1.205, 7.582, 17.941], [7.614, 2.063, 18.658], [6.01, 8.649, 13.546], [9.567, 1.857, 17.038], [9.579, 5.957, 20.844], [9.576, 8.678, 20.658], [4.328, 6.28, 22.658], [5.908, 3.371, 18.501], [7.826, 10.092, 21.144], [6.078, 2.183, 22.23], [6.937, 1.532, 15.961], [2.598, 3.233, 18.51], [7.016, 3.849, 13.842], [4.418, 2.145, 17.997], [2.578, 2.183, 22.228], [4.717, 6.365, 15.038], [2.576, 5.959, 20.844], [7.616, 6.996, 15.468], [6.316, 9.624, 16.699], [7.963, 0.6, 17.328], [7.828, 1.034, 22.664], [9.579, 7.425, 22.238], [0.828, 8.72, 22.614], [6.08, 7.428, 22.24], [3.554, 4.774, 13.367], [7.823, 8.719, 22.616], [9.433, 4.553, 16.931], [7.814, 4.572, 18.982], [1.869, 2.517, 16.711], [7.973, 1.441, 13.994], [9.279, 6.887, 17.914], [4.68, 1.012, 15.902], [2.133, 3.107, 14.637], [2.883, 0.962, 14.521], [2.367, 6.9, 14.374], [5.063, 4.666, 11.166], [8.815, 8.234, 13.374]]}, "structure_after_r2SCAN": {"cell_angstrom": [10.5, 10.5, 28.0], "elements": "O Si O O O O Si O O O Si O O O Si O O Si O Si O Si O O O Si O Si Si O Si Si O O O O Si O O O O O Si O O O O O Si Si Si Si O O O O O O O O Si O O Si Si Si O O Si O Si O O Hf O Hf Hf Hf Hf O Hf O Hf Hf O O Hf O Hf O Hf O Hf O O Hf O O O Hf O Hf O O O O O O O O O O Hf O O O O O O O O O O O Hf Hf Hf O Hf O O Hf O O O O Hf O Hf O Hf O O O O O Y O Y Y O Y O O", "tags": "0101000010011010010001010111010000100011110111101101010110111110100100111122112212211212121122221111122122211221212221111222122111121211122221211111111111", "positions_angstrom": [[2.121, 7.28, 5.336], [6.47, 8.53, 10.089], [10.264, 1.556, 8.071], [7.605, 10.443, 12.227], [2.691, 8.242, 7.825], [8.355, 8.876, 6.89], [4.831, 10.38, 6.22], [0.05, 10.174, 6.11], [8.989, 3.667, 11.917], [6.27, 8.581, 8.458], [0.687, 0.964, 6.847], [3.715, 8.936, 14.801], [1.356, 2.617, 10.049], [10.127, 7.461, 5.707], [1.198, 6.242, 11.062], [0.096, 8.623, 8.123], [5.405, 4.219, 6.486], [5.993, 5.599, 10.164], [1.073, 3.748, 7.676], [0.381, 2.865, 8.83], [3.674, 9.359, 5.641], [9.2, 4.334, 13.417], [3.021, 3.514, 5.813], [5.852, 7.125, 10.646], [0.8, 4.905, 5.352], [9.05, 4.552, 10.53], [10.443, 7.135, 15.228], [9.101, 7.2, 14.312], [0.868, 6.426, 5.92], [3.953, 10.022, 12.475], [1.425, 3.586, 6.1], [3.498, 0.993, 8.442], [4.831, 1.484, 5.746], [4.603, 10.494, 7.812], [8.036, 8.476, 10.614], [6.742, 6.724, 6.729], [9.913, 8.779, 6.66], [4.023, 2.496, 8.044], [3.256, 0.875, 10.028], [3.235, 2.884, 11.832], [10.142, 9.796, 11.604], [10.531, 3.767, 14.052], [6.857, 8.356, 6.972], [2.409, 5.158, 10.761], [4.676, 10.096, 18.956], [9.523, 3.596, 9.338], [10.212, 5.661, 10.72], [1.055, 6.288, 7.538], [3.55, 4.489, 11.68], [3.046, 10.098, 13.795], [1.317, 7.613, 8.428], [0.425, 10.539, 12.826], [0.813, 2.128, 5.697], [2.891, 10.57, 16.933], [2.126, 0.716, 7.59], [9.02, 5.934, 13.316], [5.754, 0.979, 13.429], [6.137, 9.443, 5.976], [7.55, 5.116, 10.217], [1.462, 7.418, 9.993], [5.668, 10.117, 12.472], [1.453, 1.105, 12.13], [9.9, 0.759, 13.813], [5.452, 5.758, 7.099], [8.646, 9.242, 11.913], [3.242, 7.932, 6.308], [4.287, 6.706, 6.492], [5.714, 9.732, 10.839], [4.372, 2.923, 6.501], [5.309, 5.519, 8.706], [2.347, 1.792, 11.002], [1.328, 6.754, 12.552], [4.536, 4.708, 18.858], [9.778, 3.432, 18.328], [2.879, 3.64, 20.482], [4.629, 5.054, 20.968], [5.897, 4.629, 14.77], [5.663, 8.221, 15.262], [4.629, 10.302, 20.982], [6.383, 6.166, 20.688], [8.011, 6.017, 17.19], [9.878, 3.637, 20.486], [1.129, 5.052, 20.968], [3.055, 9.088, 18.183], [1.214, 4.887, 18.604], [2.878, 0.914, 20.686], [10.116, 8.887, 18.375], [4.628, 8.928, 22.453], [1.141, 1.052, 17.206], [8.125, 3.679, 22.441], [6.236, 8.944, 18.352], [4.596, 3.278, 15.0], [9.88, 2.386, 22.07], [2.878, 8.888, 20.498], [4.625, 3.682, 22.439], [1.13, 10.3, 20.982], [1.174, 10.165, 18.867], [6.767, 7.111, 18.148], [1.146, 2.309, 18.768], [0.742, 6.124, 16.89], [4.576, 8.204, 17.231], [8.131, 5.052, 20.971], [1.128, 6.486, 22.499], [8.162, 9.902, 18.736], [4.629, 1.243, 22.498], [6.376, 3.642, 20.484], [6.376, 8.89, 20.498], [2.158, 5.445, 15.7], [10.015, 10.104, 16.823], [1.13, 1.242, 22.5], [1.132, 3.681, 22.439], [1.516, 9.534, 13.582], [2.879, 7.633, 22.077], [6.544, 4.585, 16.65], [8.134, 6.486, 22.502], [9.879, 0.909, 20.69], [6.381, 0.915, 20.688], [1.464, 7.837, 17.765], [7.883, 2.241, 18.397], [6.05, 8.856, 13.492], [9.872, 2.073, 16.846], [9.88, 6.164, 20.684], [9.877, 8.886, 20.497], [4.629, 6.488, 22.497], [6.191, 3.532, 18.386], [8.127, 10.3, 20.984], [6.379, 2.39, 22.069], [7.134, 1.639, 15.686], [2.865, 3.516, 18.328], [7.685, 3.896, 14.038], [4.692, 2.374, 17.805], [2.88, 2.391, 22.067], [5.014, 6.401, 14.823], [2.878, 6.167, 20.683], [7.763, 7.063, 15.348], [6.622, 9.74, 16.505], [8.261, 0.788, 17.032], [8.129, 1.241, 22.503], [9.88, 7.633, 22.077], [1.129, 8.928, 22.453], [6.381, 7.635, 22.079], [3.44, 4.986, 13.209], [8.124, 8.926, 22.455], [9.693, 4.76, 16.814], [8.099, 4.754, 18.862], [2.22, 2.727, 16.554], [7.875, 1.613, 13.605], [9.538, 7.102, 17.886], [4.812, 1.248, 15.76], [2.259, 3.363, 14.432], [2.986, 1.072, 14.471], [2.614, 6.937, 14.16], [5.085, 4.682, 11.169], [8.873, 8.44, 13.327]]}, "run_times": ["melt and quench of 2 cells with the learned potential PET-MAD, 64 runs (154 atoms): 2,004 to 4,438 s each on 4 vCPUs (AMD EPYC, Intel Xeon).", "r²SCAN relaxation, 128 runs (154 atoms): 98 to 738 s each on 16 vCPUs (AMD EPYC, Intel Xeon).", "HSE06 single point, 4 runs (154 atoms): 364 to 607 s each on 16 vCPUs (AMD EPYC)."]}